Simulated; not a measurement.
{"formula": "Mg2InNbO6", "space_group": "R3", "property": "spin–orbit splittings at the band edges", "method": {"name": "r²SCAN with spin–orbit coupling", "program": "dft", "known_error": "In our tests on 11 semiconductors with no atom heavier than tellurium, r²SCAN's split-off energies were typically 5% under the measured ones (in Carrier and Wei, arXiv:cond-mat/0403409), while its gaps are usually too narrow, and its spin splittings have had only one test against measurement (Sakano et al., arXiv:1205.3005)."}, "notes": ["The bands, and so the gap, were made self-consistent with spin–orbit coupling, with no atom moved.", "Coordinates of k are in the reciprocal axes of the conventional cell.", "The remaining notes are on the crystal's structure and ground state.", "In a wide-gap oxide of Ti, V, Nb, Ta, Mo or W, the gap in r²SCAN is typically 0 to 15% below the measured edge of absorption, by our tests."], "structure": {"cell": {"a": 5.243, "c": 14.12}, "sites": [["Mg", "3a", 0, 0, 0], ["Mg", "3a", 0, 0, 0.4976], ["In", "3a", 0, 0, 0.7128], ["Nb", "3a", 0, 0, 0.207], ["O", "9b", 0.01, 0.7148, 0.1064], ["O", "9b", 0.0275, 0.3426, 0.2678]], "relaxed_in": "r²SCAN", "starting_structure": "a calculated one from the Alexandria database"}, "values": {"r²SCAN_gap_without_the_coupling_eV": 3.84, "r²SCAN_gap_with_the_coupling_eV": 3.83, "valence_top_at": "near k = (0, 0, 0.75)", "conduction_bottom_at": "near k = (0.51, −0.49, 0.99)", "valence_spin_splitting_meV": 22, "conduction_spin_splitting_meV": 2, "conduction_spin_splitting_coefficient_α_eV_Å": 0.07}, "ground_state": {"method": "r²SCAN", "program": "dft", "energy_above_hull_meV_per_atom": 26, "magnetic_order": "none"}, "notes_on_the_results": {"notes": ["Without the coupling, neither edge is a threefold level that lies clear of the other bands, so no split-off energy is given.", "Spins at the valence edge: the band's two branches lie 22 meV apart, with their spins along [0 0 1]. The edge is a valley away from the k-points at which time reversal makes them meet, so it has no linear coefficient. Of such points the band comes nearest to the edge at the zone-boundary point k = (0, 0, 1.5), 59 meV lower, near which its branches part by 2αk, with α of 0.20 eV Å along [0 0 1] and next to nothing across it.", "Spins at the conduction edge: the band's two branches lie 1.8 meV apart. The edge lies 0.017 Å⁻¹ from the zone-boundary point k = (0, 0.5, 1), where time reversal makes them meet, and under 1 meV lower than the band there. Near that point they part by 2αk, with a linear coefficient α of 0.07 eV Å roughly across [3 −1 −1] and next to nothing along it. The spins point towards the point or away from it, in a radial pattern, one way where k lies roughly along [3 1 −1] and the other way where it lies across that. Their component along any one axis makes up at most 53% of their squared length, with each direction of k weighted by its splitting squared. Rashba's pattern makes up 13% of the spins' squared length, with the same weights."]}, "run_times": {"this_property": ["r²SCAN+SOC single point with band energies (10 atoms, 98 k-points, with a search for the band edges over many further k-points): 16 s on 16 vCPUs (AMD EPYC)."]}}